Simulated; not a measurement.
{"property": "capture of carriers at a defect's level", "host": "wurtzite AlN", "formula": "AlN", "space_group": "P6_3mc", "defect": "a vacancy of N", "symbol": "v_N", "level": "(0/-1)", "series": ["Capture at the levels of v_N in wurtzite AlN", "Capture at the (0/-1) level of v_N in wurtzite AlN, alone and with a neighbouring defect", "Capture at the (0/-1) level of defects on a site of N in wurtzite AlN", "Capture at the (0/-1) level of a vacancy on an anion's site, in several hosts"], "method": "Every value is calculated by DFT, and not measured, in our plane-wave PAW DFT code. Each is under its method's name: the screened hybrid HSE06; DD-r²SCAN, which is r²SCAN with a share of 1/ε∞ = 0.236 of unscreened exact exchange; the middle-range hybrid HISS; or plain r²SCAN, whose gap is too narrow. The cell has 160 sites, on r²SCAN's lattice, with one mean-value k-point and smooth cutoffs centred on 480 eV (HSE06 and HISS) and 510 eV (DD-r²SCAN and r²SCAN). Each charge's start came from a search of many sites, shapes and spins in r²SCAN and HSE06, on an earlier build. HSE06 relaxed those starts. To find two states that a downhill path joins, one charge's structure is then given the other charge and relaxed. Each method relaxed both states at those spins, and followed each along the line through the minima, with closed shells kept unpolarised. Lower electronic states were searched for at both minima's structures, and not at the other points. The points take a looser SCF tolerance than the default, which moved a test's energy by under 0.2 meV. Where the carrier leaves its orbital on the defect, the difference of the two curves is extended as a straight line. Levels have Kumagai and Oba's correction (Phys. Rev. B 89, 195205), and count from that method's own band edges. The ions beyond the cell are added, as a second vibration that a point charge displaces, to the relaxation energies, Huang–Rhys factors, light, barriers and cross-sections. Cross-sections follow Alkauskas, Yan and Van de Walle (Phys. Rev. B 90, 075202), on each method's anharmonic curves. All take HSE06's electron–phonon coupling with the bands within 26 meV of the edge, uncorrected for the cell's charge, and a point charge's Sommerfeld factor at HSE06's harmonic mean mass. That analysis is by our own code. There is no spin–orbit coupling, dispersion term, vibrational entropy or narrowing of the gap by vibrations.", "lab_check": {"result": "This kind missed most of the marks that were set before it was compared with measurements. Only its levels passed. The figures are HSE06's, mostly for Si, Ge and GaN, and no gate oxide or silicon nitride was checked.", "levels": "Passed in HSE06 and DD-r²SCAN, and missed in the other two. 55 of 57 were found, and missed by 0.13 eV on average (10% of the gap), and by up to 0.67. DD-r²SCAN's missed by 0.13, HISS's by 0.18 and r²SCAN's by 0.28. Differences within a host missed by 0.14 eV, which is 90% of their mean size, though those over 0.2 eV had the right sign in 93% of pairs. The only three in oxides (Ga₂O₃ and ZnO) were all about 0.4 eV too shallow (34 to 71% of their depth). HSE06's gaps of GaN and AlN are 8% too narrow, and the other hybrids' 5 to 16% too wide. Oxides' gaps may be further off.", "relaxation_energies": "Missed. 20 were too large by 0.17 eV on average (53% of the measured mean), as an offset and not a factor, and the other hybrids' were larger still. In GaN about 0.07 eV of that comes from how the measured ones are defined. Changes within a host were good to 28%, and those over 0.1 eV had the right sign in 96% of pairs. Ten phonon energies were 37% too low, largely as they leave out the ions beyond the cell.", "light": "Missed. All 16 energies were too low, by 0.45 eV on average (17%; DD-r²SCAN's missed by 12% and HISS's by 11%) and by up to 1.3 in ZnO, though changes over 0.2 eV within a host all had the right sign. Ten widths in GaN were within 11% on average, but their order was unreliable.", "cross_sections": "Missed badly. 30 of 44 got a value. The 16 that release under three times their relaxation energy were off by a median factor of 10, and by up to 10⁵. The other 14 were off by a median factor of about 6,000, and by up to 10¹⁰ or more, nearly all too low, as were all 7 at attractive centres.", "barriers": "Missed. The cross-sections' own had a value for only 11, which missed by 0.02 eV on average, or as much as their size. Of the 16 classical barriers on the curves, 8 were under 0.1 eV, and the rest were 0.12 to 2.3 eV. So a high barrier or a small cross-section here doesn't show that the real capture is slow."}, "known_error": "A random sample, of 69 levels of 25 defects, was repeated in HSE06 in a cell about twice as large, at one k-point. In gaps over 2 eV the levels moved by 0.3% of the gap on average, the relaxation energies by 1.5% of their mean and the barriers by 5% of theirs. In narrower gaps those were 1.3%, 7% and 27%, the last mostly in a few cases. Cross-sections typically moved under twofold, but at worst by over 10⁵ (in Ge). By the later, fuller set of those repeats, about one in nine distances between the minima, and one in seven Huang–Rhys factors, moved by 10% or more. Searching 26 crossings in all coordinates changed their barriers by about 20% of their mean, and lowered 5 by over 0.1 eV. In a small cell, VASP's HSE06 repeated 172 sums of the two relaxation energies to 0.3% of their mean in the wider gaps, and to 0.5% in the narrower. In one more it ended in another electronic state, and was 55% higher. A barrier that rests on an extended curve is rough. Searching 61 defects again, with three times the random moves, found a lower state at 7 of their 183 stable charges (4%).", "definitions": "Q is the mass-weighted distance along the straight line from the higher charge's minimum (x = 0) to the lower's (x = 1). A charge's relaxation energy is its energy at the other's structure above its own minimum. Its phonon energy is from the cell's curvature along Q about that minimum, and its Huang–Rhys factor counts the phonons in its relaxation. A barrier on the curves is the least classical energy at which the two states meet, with the carrier at its band's edge. Tunnelling or a crossing off the line can make a real activation energy far lower, and a repulsive centre's field adds to it. Marcus's is (released − λ)²/4λ, for the mean relaxation energy λ, where the two are within twofold. A capture is inverted if it releases more than the final charge's relaxation energy. Light's energies are vertical ones, between the level and that band's edge. They're given where they lie in the gap and both charges keep the carrier on the defect, and don't show that it glows. A width is at half height, for a Gaussian. It takes one vibration along the line for all those in the cell, and so is narrower than they would give wherever soft and stiff ones both take part. A cross-section is for direct capture by many phonons alone, into one final structure, and is the coefficient over √(3kT/m), with the density-of-states mass. It leaves out capture through excited or hydrogen-like states, other vibrations, Auger capture and light, so a real one can be far larger. The carrier is taken to be in its band, though many oxides trap holes by themselves. A host's atom between the sites, with an empty site beside it, has sometimes just swung aside by about 1 Å, with its bonds whole. A small v is a vacancy.", "notes_with_values_in_HSE06_unless_they_name_another_method": ["Some of these results are doubtful; see the notes after them."], "band_gap_eV": {"HSE06": 5.59, "DD-r²SCAN": 6.65, "HISS": 6.62, "r²SCAN": 4.91}, "level_above_valence_band_eV": {"HSE06": 4.76, "DD-r²SCAN": 5.46, "HISS": 5.41, "r²SCAN": 4.29}, "distance_between_the_minima_u½Å": {"HSE06": 1.47, "DD-r²SCAN": 1.49, "HISS": 1.49, "r²SCAN": 1.48}, "longest_move_of_an_atom_Å": {"HSE06": 0.11, "DD-r²SCAN": 0.11, "HISS": 0.11, "r²SCAN": 0.11}, "part_of_each_relaxation_energy_from_ions_beyond_the_cell_eV": 0.2, "states": [{"charge": 0, "net_spin_μB": 1, "structure_in_HSE06": "A 4-fold site of N is empty.", "relaxation_energy_eV": {"HSE06": 0.84, "DD-r²SCAN": 0.88, "HISS": 0.91, "r²SCAN": 0.83}, "phonon_energy_meV": {"HSE06": 49, "DD-r²SCAN": 50, "HISS": 51, "r²SCAN": 48}, "Huang_Rhys_factor": {"HSE06": 15.0, "DD-r²SCAN": 15.0, "HISS": 16.0, "r²SCAN": 15.0}}, {"charge": -1, "net_spin_μB": 0, "structure_in_HSE06": "A 4-fold site of N is empty.", "relaxation_energy_eV": {"HSE06": 0.81, "DD-r²SCAN": 0.86, "HISS": 0.88, "r²SCAN": 0.8}, "phonon_energy_meV": {"HSE06": 51, "DD-r²SCAN": 52, "HISS": 52, "r²SCAN": 50}, "Huang_Rhys_factor": {"HSE06": 14.0, "DD-r²SCAN": 15.0, "HISS": 15.0, "r²SCAN": 14.0}}], "electron_capture": {"reaction": "v_N(0) + e⁻ → v_N(-1)", "centre": "neutral", "energy_released_eV": {"HSE06": 0.83, "DD-r²SCAN": 1.19, "HISS": 1.21, "r²SCAN": 0.61}, "barrier_on_the_curves_eV": {"HSE06": 0.0, "DD-r²SCAN": 0.03, "HISS": 0.03, "r²SCAN": 0.01}, "Marcus's_barrier_eV": {"HSE06": 0.0, "DD-r²SCAN": 0.03, "HISS": 0.03, "r²SCAN": 0.01}, "emitted_light_eV": {"DD-r²SCAN": 0.33, "HISS": 0.32}, "absorbed_light_that_frees_the_carrier_eV": {"HSE06": 1.67, "DD-r²SCAN": 2.07, "HISS": 2.11, "r²SCAN": 1.45}, "direct_multiphonon_cross_section_at_300_K_cm²": {"HSE06": 4.4e-16, "DD-r²SCAN": 2.3e-16, "HISS": 2.3e-16, "r²SCAN": 2.9e-16}, "its_range_among_the_hybrids_in_decades": 0.3, "in_HSE06": {"coupling_eV_per_u½Å": 0.013, "coupling_taken_at": "v_N(-1)", "Sommerfeld_factor_at_300_K": 1.0, "coefficient_at_300_K_cm³_per_s": 9.3e-09, "cross_section_cm²": {"150 K": 6.6e-16, "450 K": 3.2e-16}, "its_activation_energy_near_300_K_eV": -0.02}}, "hole_capture": {"reaction": "v_N(-1) + h⁺ → v_N(0)", "centre": "attractive", "energy_released_eV": {"HSE06": 4.76, "DD-r²SCAN": 5.46, "HISS": 5.41, "r²SCAN": 4.29}, "barrier_on_the_curves_eV": {"HSE06": "over 2.5", "DD-r²SCAN": "over 2.5", "HISS": "over 2.5", "r²SCAN": "over 2.5"}, "Marcus's_barrier_eV": {"HSE06": "over 2.5", "DD-r²SCAN": "over 2.5", "HISS": "over 2.5", "r²SCAN": "over 2.5"}, "emitted_light_eV": {"HSE06": 3.93, "DD-r²SCAN": 4.58, "HISS": 4.51, "r²SCAN": 3.46}, "its_width_at_0_K_eV": {"HSE06": 0.55, "DD-r²SCAN": 0.57, "HISS": 0.57, "r²SCAN": 0.55}, "absorbed_light_that_frees_the_carrier_eV": {"HSE06": 5.58, "DD-r²SCAN": 6.32, "HISS": 6.29}, "doubts_on_the_cross_section": "In HSE06 the capture releases over three times its relaxation energy, where one vibration gives far too little, and other routes usually take over. An attractive centre often captures much faster through its hydrogen-like states.", "direct_multiphonon_cross_section_at_300_K_cm²": {"HSE06": "under 1e-24", "DD-r²SCAN": "under 1e-24", "HISS": "under 1e-24", "r²SCAN": "under 1e-24"}, "in_HSE06": {"coupling_eV_per_u½Å": 0.0021, "coupling_taken_at": "v_N(0)", "Sommerfeld_factor_at_300_K": 16.0}}, "agreement_between_methods": {"the_level_lies": {"in the gap's upper half": "HSE06, DD-r²SCAN, HISS and r²SCAN"}, "the_lower_barrier_on_the_curves_is": {"the electron's": "HSE06, DD-r²SCAN, HISS and r²SCAN"}, "the_electron's_capture_is": {"inverted": "HSE06, DD-r²SCAN and HISS", "not inverted": "r²SCAN"}, "the_hole's_capture_is": {"inverted": "HSE06, DD-r²SCAN, HISS and r²SCAN"}, "range_of_λ_among_the_hybrids_as_percent_of_its_mean": 8}, "atoms_in_HSE06": {"orbital_that_takes_the_carrier": "By Löwdin's projections at x = 0.5 and one k-point, which can make like atoms differ, it has 18% on Al4 (mostly p), 16% on Al3 (mostly p), 15% on Al1 (mostly p), 12% on Al2 (mostly p) and 5% on N6 (mostly p), and 4% on the half of the atoms that is furthest from the defect.", "bonds_and_near_distances_that_change_most_Å_from_0_to_-1": ["Al4–Al2 2.945 → 2.742", "Al1–Al3 2.932 → 2.746", "N5–Al1 1.932 → 1.999", "Al2–Al1 3.110 → 3.045", "N4–Al3 1.929 → 1.994", "Al2–N1 1.928 → 1.988", "Al4–N2 1.898 → 1.945", "Al4–N3 1.895 → 1.939", "Al5–N6 1.880 → 1.844"], "shortest_distances_between_a_vacancy's_neighbours_Å": ["Al–Al 2.93 → 2.75 (3.11 in the perfect crystal)", "Al–Al 2.94 → 2.74 (3.07 in the perfect crystal)", "Al–Al 3.11 → 3.05 (3.11 in the perfect crystal)", "Al–Al 3.12 → 3.07 (3.11 in the perfect crystal)", "Al–Al 3.12 → 3.11 (3.07 in the perfect crystal)", "Al–Al 3.13 → 3.13 (3.07 in the perfect crystal)"], "columns": "atom | place at x = 0, in Å from the defect's middle | move to x = 1, in Å | moments at x = 0 and 1, in μB", "nearest_atoms": ["Al1 | -1.55 0.79 0.64 | 0.03 -0.10 0.05 | 0.14 0.00", "Al2 | 1.55 0.90 0.50 | -0.05 -0.03 -0.10 | 0.12 0.00", "Al3 | -0.10 -1.75 0.64 | -0.07 0.06 0.05 | 0.15 0.00", "Al4 | 0.08 0.05 -1.91 | 0.07 0.05 0.05 | 0.14 0.00", "N1 | 1.52 0.88 2.43 | -0.02 -0.01 -0.03 | 0.00 0.00", "N2 | 0.00 -1.76 -2.47 | 0.00 0.02 0.00 | 0.00 0.00", "N3 | -1.52 0.88 -2.47 | 0.02 -0.01 -0.01 | 0.01 0.00", "N4 | 1.50 -2.64 0.02 | -0.03 0.02 0.02 | 0.00 0.00", "N5 | -1.53 2.62 0.02 | 0.01 -0.03 0.02 | 0.00 0.00", "N6 | 1.61 0.93 -2.55 | 0.05 0.03 -0.07 | 0.06 0.00", "Al5 | 1.57 0.91 -4.43 | 0.01 0.01 -0.04 | 0.01 0.00"]}, "curves_in_HSE06": {"columns": "x | Q in u½Å | the cell's energy in eV above its own minimum, of v_N(0) | of v_N(-1). Brackets mark a point that the curve leaves out, as one charge's electrons are changing their state there or before it, and a dash one that wasn't obtained.", "points": ["-2.95 | -4.35 | (3.564) | –", "-1.62 | -2.39 | (1.120) | –", "-1.00 | -1.48 | 0.580 | (2.023)", "-0.47 | -0.70 | 0.135 | 1.267", "0.00 | 0.00 | 0.000 | 0.613", "0.25 | 0.37 | 0.039 | 0.353", "0.50 | 0.74 | 0.157 | 0.160", "0.75 | 1.11 | 0.356 | 0.041", "1.00 | 1.47 | 0.638 | 0.000", "1.47 | 2.16 | 1.391 | 0.149", "1.93 | 2.85 | 2.449 | 0.612", "2.39 | 3.53 | 3.821 | 1.412", "2.86 | 4.22 | 5.572 | 2.614"]}, "host_crystal": {"primitive_cell_Å": ["3.1071 0.0000 0.0000", "-1.5536 2.6908 0.0000", "0.0000 0.0000 4.9789"], "supercell_matrix": [[-4, 0, 0], [1, -2, 2], [2, 5, 0]], "nearest_image_Å": 12.4, "means_over_directions_in_r²SCAN": {"optical_permittivity": 4.24, "static_permittivity": 8.23, "mean_longitudinal_optical_phonon_meV": 113}, "masses_of_one_band_and_valley_in_HSE06": {"electron": {"density_of_states": 0.3, "harmonic_mean": 0.3}, "hole": {"density_of_states": 1.6, "harmonic_mean": 0.64}}}, "notes_on_the_results": {"notes_with_values_in_HSE06_unless_they_name_another_method": ["In the search for starts v_N(-1) had another spin within 0.1 eV, so its spin is undecided.", "At the other charge's structure v_N(-1) has a lower electronic state than the one whose values are given: by 0.11 eV in DD-r²SCAN (net spin 0 μB) and 0.09 eV in r²SCAN (net spin 0 μB)."]}, "run_times": ["HSE06 relaxation and search for lower electronic states in our DFT code, 3 runs (159 atoms): 17 to 20 s each on one H200.", "HSE06 in our DFT code: both charges' relaxations, the points of both curves, and the searches for lower electronic states (159 atoms): 145 s on one H200.", "HSE06 relaxation of the perfect supercell, and band edges in the primitive cell, in our DFT code (160 atoms): 16 s on one H200.", "HSE06 electron–phonon couplings with the band edges in our DFT code (159 atoms): 78 s on one H200.", "DD-r²SCAN in our DFT code: both charges' relaxations, the points of both curves, and the searches for lower electronic states (159 atoms): 149 s on one H200.", "DD-r²SCAN relaxation of the perfect supercell, and band edges in the primitive cell, in our DFT code (160 atoms): 17 s on one H200.", "HISS in our DFT code: both charges' relaxations, the points of both curves, and the searches for lower electronic states (159 atoms): 185 s on one H200.", "HISS relaxation of the perfect supercell, and band edges in the primitive cell, in our DFT code (160 atoms): 34 s on one H200.", "r²SCAN in our DFT code: both charges' relaxations, the points of both curves, and the searches for lower electronic states (159 atoms): 465 s on 32 vCPUs (AMD EPYC).", "r²SCAN relaxation of the perfect supercell, and band edges in the primitive cell, in our DFT code (160 atoms): 12 s on one H200."]}